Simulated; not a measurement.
{"formula": "KFeAs2O7", "space_group": "P-1", "property": "effective masses", "method": {"name": "r²SCAN+U without spin–orbit coupling or phonons, as the bare bands' conductivity masses, averaged over each edge's carriers at 300 K", "program": "The DFT code and BoltzTraP2 26.3.1"}, "notes": ["A carrier's mass is the harmonic mean over directions.", "The distance to the next band is the least at one k-point, among the states within 0.1 eV of the edge.", "A density-of-states mass is that of one band with both spins which would hold as many carriers.", "The moments are held in their order, which a real crystal may have lost at 300 K. Another order, even of nearly the same energy, can halve or double a heavy mass.", "Values are capped at 50 mₑ. A heavier mass is only rough, and the interpolation's noise can make it far too light.", "These masses can depend strongly on the U, and with the same U two codes differed by a quarter in one of our tests. Real carriers in such a crystal may hop as small polarons, which are left out.", "Coordinates of k are in the reciprocal axes of the conventional cell.", "The remaining notes are on the crystal's structure and ground state.", "In our tests on oxides, the gap in r²SCAN with a U missed measured ones by 0.5 eV on average, and was about as often too wide as too narrow.", "r²SCAN+U can choose the wrong magnetic order, or give one to a crystal that really has none."], "caution": "Some of these results are doubtful; see the notes after them.", "values": {"electron_mass_mₑ": 22, "electron_masses_by_direction_mₑ": {"along [1−10]": 7.9, "at 7° from [110]": "over 50", "along c": "over 50"}, "electron_density_of_states_mass_mₑ": 13, "effective_density_of_conduction_states_at_300_K_per_cm3": 1.2e+21, "conduction_bottom_at": "zone-boundary point k = (0.5, 0, 0.5)", "distance_to_the_next_conduction_band_of_its_spin_eV": 0.0, "distance_to_the_conduction_bottom_of_the_other_spin_eV": 0.1, "hole_mass_mₑ": 18, "hole_masses_by_direction_mₑ": {"at 11° from the normal to the ac plane": 14, "at 17° from the normal to the ab plane": 16, "at 16° from a": 35}, "hole_density_of_states_mass_mₑ": 11, "effective_density_of_valence_states_at_300_K_per_cm3": 9.7e+20, "valence_top_at": "zone-boundary point k = (0, 0.5, 0.5)", "distance_to_the_next_valence_band_of_its_spin_eV": 0.0, "distance_to_the_valence_top_of_the_other_spin_eV": 0.03}, "structure": {"cell": {"a": 7.668, "b": 8.411, "c": 10.145, "alpha": 89.38, "beta": 89.68, "gamma": 73.73}, "sites": [["K", "2i", 0.1581, 0.4612, 0.1753], ["K", "2i", 0.1816, 0.9406, 0.3252], ["Fe", "2i", 0.234, 0.7342, 0.9069], ["Fe", "2i", 0.2335, 0.2289, 0.5995], ["As", "2i", 0.125, 0.6654, 0.6038], ["As", "2i", 0.1549, 0.1468, 0.9231], ["As", "2i", 0.4381, 0.3234, 0.8551], ["As", "2i", 0.4504, 0.7958, 0.6331], ["O", "2i", -0.0012, 0.7119, 0.9911], ["O", "2i", 0.0031, 0.2169, 0.5134], ["O", "2i", 0.0798, 0.7789, 0.7421], ["O", "2i", 0.1055, 0.181, 0.7633], ["O", "2i", 0.1063, 0.4746, 0.621], ["O", "2i", 0.1875, 0.9556, 0.9809], ["O", "2i", 0.2716, 0.4978, 0.8725], ["O", "2i", 0.3319, 0.9802, 0.5746], ["O", "2i", 0.3333, 0.2623, 0.419], ["O", "2i", 0.3498, 0.6535, 0.558], ["O", "2i", 0.3617, 0.6673, 0.0891], ["O", "2i", 0.366, 0.1827, 0.9562], ["O", "2i", 0.4478, 0.7592, 0.796], ["O", "2i", 0.4531, 0.2456, 0.702]], "relaxed_in": "r²SCAN+U (U = 2.5 eV on Fe)", "starting_structure": "a calculated one from the Materials Project"}, "ground_state": {"method": "r²SCAN+U", "program": "dft", "energy_above_hull_meV_per_atom": 0, "magnetic_order": "ferrimagnetic"}, "notes_on_the_results": {"notes": ["Electrons, whose edge lies at the zone-boundary point k = (0.5, 0, 0.5): 7.93 mₑ along [1−10], 140 at 7° from [110] and 1100 along c, with a harmonic mean of 22.4. Their density-of-states mass, that of one band with both spins which would hold as many carriers as all their valleys do, is 13.0 mₑ. At the edge's own wavevector, the next band of its spin lies 0.01 eV higher. Among the states within 0.1 eV of the edge, that vertical distance falls to zero. The other spin's edge lies about 0.10 eV higher.", "A check of the slopes at some points suggests that the interpolation makes the holes about 13% too heavy.", "The remaining notes are on the crystal's structure and ground state.", "Its opposed Fe moments are equal, as in an antiferromagnet, and it counts as ferrimagnetic only because no symmetry relates their sites."], "on_the_method": {"known_error": "We have no test on magnets or on bands as narrow as its electrons' and holes', whose masses depend strongly on the functional and the U, and whose real carriers often hop as small polarons."}}, "run_times": {"this_property": ["r²SCAN+U single point with band energies, 9 runs (44 atoms, 64 k-points, spin-polarised): from 54 s (bands at 2 k-points) to 3.4 min (bands at 160 k-points) on 16 vCPUs (AMD EPYC), summing to 20 min.", "BoltzTraP2, band interpolation and Boltzmann transport (44 atoms, 33 bands, 397 irreducible k-points): 9 s on 4 vCPUs (Intel Xeon).", "Together these used 5.4 vCPU-hours."]}}